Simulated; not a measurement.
{"formula": "Ni2Rh6Zn", "space_group": "C2/c", "property": "band gap", "method": {"name": "HSE06, without phonons or spin–orbit coupling", "program": "dft", "known_error": "In our tests HSE06 closed several narrow gaps, of up to 0.3 eV, and an optical one of 0.75 eV. A zero can also be false where the real crystal has a lower symmetry."}, "notes": ["The remaining notes are on the crystal's structure and ground state.", "r²SCAN can give a metal moments that are too large, or that the real one lacks, and can choose the wrong order."], "values": {"band_gap_eV": 0.0}, "structure": {"cell": {"a": 11.746, "b": 4.619, "c": 9.001, "beta": 104.37}, "sites": [["Ni", "8f", 0.224, 0.0848, 0.3046], ["Rh", "8f", 0.0577, 0.4154, 0.1401], ["Rh", "8f", 0.1139, 0.0888, 0.5277], ["Rh", "8f", 0.1691, 0.4144, 0.9157], ["Zn", "4e", 0, 0.9188, 0.25]], "relaxed_in": "r²SCAN", "starting_structure": "a calculated one from the Alexandria database"}, "ground_state": {"method": "r²SCAN", "program": "dft", "energy_above_hull_meV_per_atom": 60, "band_gap_eV": 0.0, "magnetic_order": "ferromagnetic"}, "notes_on_the_results": {"notes": ["Neither spin has a gap at the Fermi level in HSE06."]}, "run_times": {"this_property": ["HSE06 single point with band energies (18 atoms, 81 k-points, bands at 13 k-points, spin-polarised): 4.0 min on 32 vCPUs (Intel Xeon).", "HSE06 single point (18 atoms, 81 k-points, spin-polarised): 6.8 min on 16 vCPUs (Intel Xeon).", "Together these used 3.9 vCPU-hours."]}}